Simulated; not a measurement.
{"formula": "Nb2Pd3Se8", "space_group": "Pbam", "property": "point defect", "of": {"defect": "Br on Se's site", "site": ["Se", "4h", 0.0672, 0.3756, 0.5]}, "method": {"name": "r²SCAN supercell at one k-point, searched from several starting structures in PBEsol, corrected for its size, and set against HSE06's band edges", "program": "VASP 6.6.1, with our DFT code for the band edges and the permittivity, and pydefect 0.10.1 for the correction"}, "caution": "Some of these results are doubtful; see the notes after them.", "structure": {"cell": {"a": 11.029, "b": 15.384, "c": 3.592}, "sites": [["Pd", "2a", 0, 0, 0], ["Pd", "4g", 0.1398, 0.2776, 0], ["Nb", "4h", 0.2, 0.8776, 0.5], ["Se", "4g", 0.0316, 0.8427, 0], ["Se", "4g", 0.2227, 0.0011, 0], ["Se", "4h", 0.0672, 0.3756, 0.5], ["Se", "4h", 0.2341, 0.7131, 0.5]], "relaxed_in": "r²SCAN", "starting_structure": "a calculated one from the Materials Project"}, "values": {"host_band_gap_eV": 1.01, "stable_charges": [1, 0], "further_charges_may_be_stable": true, "transition_levels": [{"charges": "+1/0", "above_valence_band_eV": 0.8, "below_conduction_band_eV": 0.21}], "formation_energy_with_fermi_level_at_valence_band_top_eV": {"+1": -0.11, "0": 0.68, "-1": 1.86}, "formation_energy_with_fermi_level_in_mid_gap_eV": 0.39, "growth_for_these_energies": {"favours_the_defect": "most", "chemical_potentials_from_elements_at_0_K_eV": {"Br": -1.08, "Se": -0.74}, "in_equilibrium_with": ["Br₂ gas at 1000 K and 1 bar", "solid NbPd₈ from OQMD", "solid NbSe₂ from the Materials Project"]}, "unpaired_electrons": {"+1": 0, "0": 1}, "capture_of_a_carrier": {"charge_before": 0, "captures": "hole", "zero_phonon_line_eV": 0.8, "relaxation_energy_eV": 0.06, "mean_phonon_energy_meV": null, "huang_rhys_factor": null, "classical_barrier_to_nonradiative_capture_eV": null, "emission_peak_if_radiative_eV": 0.74, "emission_width_at_300_K_eV": 0.13}}, "ground_state": {"method": "r²SCAN", "program": "our DFT code", "energy_above_hull_meV_per_atom": 0, "magnetic_order": "none"}, "notes_on_the_results": {"notes": ["Charges from +1 to −1 were calculated, in a supercell of 78 atoms whose images lie 10.8 Å apart. There, at one mean-value k-point, away from Γ, VASP relaxed twelve defect structures with PBEsol, and then, with r²SCAN, the best at each charge that the defect held. A relaxation stops, often at its first step in the second functional, once it is predicted to gain under 4 meV more in the first or 8 meV in the second, and that gain is counted. One that runs out of steps may have up to 50 meV left. The size correction (after Kumagai and Oba) uses a static permittivity of 12.9 to 19.2 by axis. Of three sites it is on the one that is lowest at a charge of +1, by 0.01 and 0.28 eV in PBEsol. Its other charges were started only there, and on another site its levels may differ. Of the four sites that Se has, only three were calculated.", "Aligned by the mean electrostatic potential, HSE06's valence-band top lies 0.25 eV below r²SCAN's, and its conduction-band bottom 0.05 eV above r²SCAN's, whose gap is 0.70 eV with the supercell's settings. Unless it is said below, a deep level stays put while those edges move, so its depth changes by that edge's shift.", "No negative state was found to be stable in the gap (though the crossing (0/−1) lies only 0.17 eV inside the conduction band).", "At a charge of +1, it has 2 Pd at 2.56 Å and 1 Nb at 2.70 Å, where Se had 2 Pd at 2.48 Å and 1 Nb at 2.57 Å. At a charge of 0, with one unpaired electron and 42% of the atoms' spin on two Pd and one Nb, it has 2 Pd at 2.61 Å and 1 Nb at 2.71 Å, where Se had 2 Pd at 2.48 Å and 1 Nb at 2.57 Å.", "At a charge of 0 the defect can capture a hole from the valence-band top, which frees 0.80 eV. The atoms then move, by 1.2 amu^½ Å in mass-weighted distance, and give 0.06 eV to phonons, so the emission peaks at 0.74 eV. They relax too little within the cell for the phonons' energy to be told from noise, but by a classical estimate the band is 0.13 eV wide at half its height at 300 K. As it came, that energy is 21 meV, for a Huang–Rhys factor of 2.7, which is only for information. The two states' parabolas cross 2.4 eV up, which is the classical barrier to capture without light. Any error in HSE06's gap passes into these energies. With so little relaxation the barrier can't be told from noise either. In our tests in GaN, this method's emission peaks were 0.15 to 0.9 eV too low.", "This method has missed carriers that trap themselves on low-spin Co in its oxides, so it may miss one on Pd here, and a level near a band edge may in truth be deeper. At a charge of −1 the extra electrons spread widely from each of the search's usual starting structures that settled in PBEsol, whose conduction band lies too low. So four distorted starting structures were relaxed again at a k-point where that band lies 0.38 eV higher. None gave a settled structure with those electrons localised in the gap. A DX centre isn't ruled out.", "These further numbers aren't settled. At a charge of 0 the search for a trapped electron found one that is bound by 0.32 eV, but only 18% of it lies on its leading atom. The distortion that traps the electron costs 0.10 eV, so that its light would peak at 0.58 eV.", "Br₂ is taken as no richer than at 1000 K and 1 bar, and all else is at 0 K. With the Fermi level less than 0.11 eV above the valence-band top its energy is below zero, so it would form until it had pushed the Fermi level back.", "At a charge of −1, where it isn't stable, the last carriers may be the band's own, which only so small a cell holds near the defect. Only the nearest neighbours are listed, so longer bonds may be left out.", "The remaining notes are on the crystal's structure and ground state.", "At its size, the gap in r²SCAN is typically 20 to 40% too narrow, by our tests, and can be under half the real one."], "on_the_method": {"known_error": "Twenty donors' levels were 0.15 eV from measured ones on average, but the seven deeper than 0.1 eV were 0.4 off and the worst 1.4; formation energies were 0.5 eV off for Schottky and Frenkel pairs, nearly all in halides, and a like calculation of neutral oxygen vacancies was 0.8 eV off."}}, "run_times": {"this_property": ["Our DFT code, r²SCAN single point (26 atoms, 20 k-points): 37 s on 4 vCPUs (Intel Xeon).", "Our DFT code, HSE06 single point with band energies (26 atoms, 24 k-points, bands at 4 k-points): 7.4 min on 32 vCPUs (Intel Xeon).", "Our DFT code, HSE06 single point (26 atoms, 24 k-points): 7.0 min on 32 vCPUs (Intel Xeon).", "Our DFT code, r²SCAN single point with band energies (26 atoms, 32 k-points, bands at 4 k-points): 84 s on 4 vCPUs (Intel Xeon).", "Our DFT code, r²SCAN DFPT Γ-point phonons, permittivity and Born charges with their ground state (26 atoms, 72 k-points, further k-points of its own for the field's response): 11 min on 16 vCPUs (Intel Xeon).", "pydefect, finite-size charge corrections, 20 runs: 2 s each on 4 vCPUs, summing to 40 s.", "Its runs, timed or not, include those on the perfect crystal, and any on an element, but not those behind its hull of competing phases."]}}